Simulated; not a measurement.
{"formula": "NaBaIrH6", "space_group": "F-43m", "property": "Seebeck coefficient against doping and temperature", "of": {"carriers": "electrons"}, "method": {"name": "Boltzmann equation at a constant relaxation time, on HSE06's bands with spin–orbit coupling, as our own script fitted them to its levels and r²SCAN's", "program": "The DFT code and BoltzTraP2 26.3.1", "known_error": "In our only tests with gaps over 1 eV in r²SCAN, on three oxides and TiCoSb, whose gaps reach 2.2 eV, it fell short of all 14 measured coefficients, typically by a third."}, "notes": ["BoltzTraP2 interpolated the bands from 62 k-points that symmetry leaves distinct, and misses further points near the edges by about 1 meV.", "Each mass is that of one parabolic band with as many electrons and the same conductivity or Seebeck coefficient.", "While one sign of carrier conducts, the coefficient depends on how the relaxation time changes with energy, and not on its length. The second set of values has scattering in proportion to the density of states, which in doped crystals missed measurements by more, nearly always falling short, and sometimes had the wrong sign.", "The highest power factor is sought among the dopings of 10¹⁷ to 10²¹ per cm³ that give the coefficient the carriers' own sign, and leave the Fermi level within 0.5 eV of the gap.", "Doping only moves the Fermi level in the static crystal's bands, which is crude at 10²¹ per cm³. Phonon drag and polarons are left out, and whether the crystal can be so doped or so heated isn't calculated.", "The remaining notes are on the crystal's structure and ground state.", "The gap in r²SCAN is typically 20 to 30% too narrow, by our tests.", "With spin–orbit coupling a gap in r²SCAN is usually too narrow, so it needn't be nearer the real one than the gap without."], "structure": {"cell": {"a": 7.789}, "sites": [["Na", "4a", 0, 0, 0], ["Ba", "4b", 0.5, 0.5, 0.5], ["Ir", "4c", 0.25, 0.25, 0.25], ["H", "24g", 0.0351, 0.25, 0.25]], "relaxed_in": "r²SCAN", "starting_structure": "a calculated one from the Materials Project"}, "values": {"net_doping_per_cm3": [1e+18, 1e+19, 1e+20, 1e+21], "seebeck_coefficient_microvolt_per_K": {"300 K": [-539, -342, -159, -43], "600 K": [-630, -432, -239, -84], "900 K": [-683, -485, -289, -117]}, "seebeck_coefficient_with_scattering_by_density_of_states_microvolt_per_K": {"300 K": [-492, -296, -120, -20], "600 K": [-579, -382, -191, -44], "900 K": [-629, -431, -237, -72]}, "conductivity_over_relaxation_time_1e18_per_ohm_m_s": {"300 K": [0.04, 0.4, 3.9, 36], "600 K": [0.039, 0.38, 3.8, 35], "900 K": [0.037, 0.37, 3.6, 33]}, "fermi_level_above_the_conduction_band_bottom_eV": {"300 K": [-0.1, -0.04, 0.04, 0.24], "600 K": [-0.25, -0.13, 0.0, 0.23], "900 K": [-0.43, -0.25, -0.06, 0.21]}, "conductivity_mass_in_electron_masses": {"300 K": [0.71, 0.71, 0.71, 0.78], "600 K": [0.73, 0.73, 0.74, 0.81], "900 K": [0.77, 0.77, 0.77, 0.85]}, "seebeck_mass_in_electron_masses": {"300 K": [1.4, 1.4, 1.4, 1.5], "600 K": [1.4, 1.4, 1.4, 1.5], "900 K": [1.4, 1.4, 1.4, 1.5]}, "highest_power_factor_over_relaxation_time_1e10_W_per_m_K2_s": {"300 K": 10, "600 K": 28, "900 K": 47}, "doping_at_that_power_factor_per_cm3": {"300 K": 2e+20, "600 K": 4e+20, "900 K": 7e+20}, "seebeck_coefficient_at_that_power_factor_microvolt_per_K": {"300 K": -128, "600 K": -139, "900 K": -145}, "gap_of_these_bands_eV": 4.18}, "ground_state": {"method": "r²SCAN", "program": "dft", "energy_above_hull_meV_per_atom": 0, "magnetic_order": "none"}, "notes_on_the_results": {"notes": ["The bands are r²SCAN's, corrected by a fit to HSE06's own levels at 56 k-points. Near the edges the fit misses a point that is left out of it by about 1 meV, on average.", "The bands have a gap of 4.18 eV, against a gap of 3.24 eV in r²SCAN with spin–orbit coupling.", "Within 0.3 eV of their bottom, the conduction bands have minima at X (3 valleys). Valleys with a barrier of under 15 meV between them count as one."]}, "run_times": {"this_property": ["r²SCAN+SOC single point with band energies, 3 runs (9 atoms, 4×4×4 k-mesh): from 9 s (bands at 8 k-points) to 13 s (bands at 20 k-points) on 4 vCPUs (AMD EPYC), summing to 34 s.", "r²SCAN+SOC single point with band energies (9 atoms, 4×4×4 k-mesh, bands at 63 k-points): 9 s on 16 vCPUs (AMD EPYC).", "Gaussian-process model of a hybrid's correction to the bands, 3 runs: 1 to 2 s each on 4 vCPUs (AMD EPYC), summing to 4 s.", "HSE06+SOC single point with band energies, 2 runs (9 atoms, 4×4×4 k-mesh, light settings): 48 s (bands at 20 k-points) and 49 s (bands at 28 k-points) on 16 vCPUs (AMD EPYC).", "BoltzTraP2, band interpolation and Boltzmann transport (9 atoms, 12 bands, 62 irreducible k-points): 10 s on 4 vCPUs (AMD EPYC).", "BoltzTraP2, band interpolation and search for valleys (9 atoms, 12 bands, 62 irreducible k-points): 3 s on 4 vCPUs (AMD EPYC).", "Together these used 32 vCPU-minutes."]}}